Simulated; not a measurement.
{"formula": "Zr4PN2", "space_group": "Cmcm", "property": "electric field gradients and quadrupole couplings", "method": {"name": "r²SCAN", "program": "dft", "known_error": "In our tests on 74 crystals, 83 quadrupole couplings of various elements lay typically 10% from the measured ones, and within 25% four times in five, though small ones can be far off."}, "notes": ["The gradients are for atoms at rest. Vzz is the tensor's principal value of largest size. A coupling is the size of eQVzz/h, for the isotope's tabulated quadrupole moment Q (Stone, IAEA, INDC(NDS)-0833, 2021). A site's number counts its element's sites in the structure's order."], "caution": "Some of these results are doubtful; see the notes after them.", "structure": {"cell": {"a": 3.394, "b": 10.863, "c": 11.417}, "sites": [["Zr", "4a", 0, 0, 0], ["Zr", "4c", 0, 0.4279, 0.25], ["Zr", "8f", 0, 0.2718, 0.6099], ["P", "4c", 0, 0.1085, 0.25], ["N", "8f", 0, 0.3644, 0.0634]], "relaxed_in": "r²SCAN", "starting_structure": "a calculated one from the Alexandria database"}, "values": {"sites": {"Zr1": {"Vzz_1e21_V_per_m2": 8.02, "asymmetry": 0.03, "isotope": "91Zr", "quadrupole_coupling_size_MHz": 34.1, "highest_NQR_line_MHz": 10.2}, "Zr2": {"Vzz_1e21_V_per_m2": 7.63, "asymmetry": 0.58, "isotope": "91Zr", "quadrupole_coupling_size_MHz": 32.5, "highest_NQR_line_MHz": 9.2}, "Zr3": {"Vzz_1e21_V_per_m2": -6.74, "asymmetry": 0.17, "isotope": "91Zr", "quadrupole_coupling_size_MHz": 28.7, "highest_NQR_line_MHz": 8.56}, "P": {"Vzz_1e21_V_per_m2": -3.56, "asymmetry": 0.81}, "N": {"Vzz_1e21_V_per_m2": -1.26, "asymmetry": 0.88, "Vzz_axis": "towards a neighbouring Zr", "isotope": "14N", "quadrupole_coupling_size_MHz": 0.621, "highest_NQR_line_MHz": 0.603}}}, "ground_state": {"method": "r²SCAN", "program": "dft", "energy_above_hull_meV_per_atom": 97, "magnetic_order": "none"}, "notes_on_the_results": {"notes": ["By Löwdin's projections, N's p orbital along the axis of Vzz holds 1.42 electrons, and the two across it 1.39 each on average. These counts move charge from anions to cations, so they compare only between sites with like neighbours, and to about 0.03 electron. In our tests an imbalance of under 0.2 electron followed the gradient poorly.", "At Zr1, Zr2, Zr3 and P, a coarser mesh of k-points may change the gradient by up to a quarter, or by 0.04 × 10²¹ V/m² where it is small.", "Where the asymmetry is near 1, Vzz's sign and axis say little."]}, "run_times": {"this_property": ["r²SCAN single point with electric field gradients, 2 runs (14 atoms): 10 s (882 k-points) and 10 s (450 k-points) on 16 vCPUs.", "r²SCAN single point (14 atoms, 450 k-points): 13 s on 16 vCPUs (Intel Xeon).", "Together these used 8.8 vCPU-minutes."]}}